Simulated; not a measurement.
{"formula": "InPSe2S2", "space_group": "C2", "property": "piezoelectric response", "method": {"name": "r²SCAN+rVV10, from the Berry phases and stresses of strained cells, the Born charges and the vibrations at Γ, at 0 K, with the response to a field in r²SCAN", "program": "dft", "known_error": "In our tests of r²SCAN on three crystals like wurtzite, d₃₃ was 2 to 20% from the measured one, and a soft crystal's coefficients, or those whose electrons' and atoms' parts largely cancel, can be much further off."}, "notes": ["The coefficients are the independent ones of one domain, in Voigt's notation, with x along a and y in the plane of a and b. e is for a held strain, and d for a free crystal. Both change sign in the inverted crystal.", "The remaining notes are on the crystal's structure and ground state.", "The gap in r²SCAN+rVV10 is typically 20 to 30% too narrow, by our tests."], "values": {"largest_longitudinal_e_C_per_m2": 0.21, "largest_longitudinal_d_pC_per_N": 6.2, "largest_shear_d_pC_per_N": 17.2, "size_of_hydrostatic_d_pC_per_N": 1.9, "largest_longitudinal_g_mV_m_per_N": 70.1, "largest_thickness_coupling_k2_percent": 1.1, "largest_shear_thickness_coupling_k2_percent": 1.9, "largest_clamped_film_e31f_C_per_m2": 0.28, "largest_harvesting_figure_GPa": 0.86, "e_C_per_m2": {"e14": -0.02, "e16": -0.09, "e21": 0.14, "e22": -0.08, "e23": -0.22, "e25": -0.19, "e34": -0.08, "e36": -0.03}, "d_pC_per_N": {"d14": -1.1, "d16": -4.0, "d21": 8.5, "d22": -5.6, "d23": -4.8, "d25": -10.9, "d34": -4.0, "d36": -1.5}, "elastic_constants_GPa": {"C11": 34.6, "C12": 24.9, "C13": 10.3, "C22": 36.7, "C23": 21.6, "C33": 44.3, "C44": 20.3, "C55": 16.1, "C66": 23.1, "C15": -3.5, "C25": -1.2, "C35": -2.0, "C46": -1.0}}, "structure": {"cell": {"a": 8.134, "b": 9.265, "c": 5.73, "beta": 133.88}, "sites": [["In", "2a", 0, 0, 0], ["P", "2b", 0, 0.2454, 0.5], ["Se", "4c", 0.1996, 0.3735, 0.4427], ["S", "4c", 0.2303, 0.1308, 0.9217]], "relaxed_in": "r²SCAN+rVV10", "starting_structure": "a calculated one from the Open Quantum Materials Database"}, "ground_state": {"method": "r²SCAN+rVV10", "program": "dft", "energy_above_hull_meV_per_atom": 26, "magnetic_order": "none"}, "notes_on_the_results": {"notes": ["The longitudinal e is largest in size along (x, y, z) = (0.35, 0.63, 0.69), at −0.21 C/m². Of that, +0.40 comes from the electrons with the atoms held, and −0.61 from the atoms' shifts.", "A plate's most nearly longitudinal thickness vibration has a coupling k² of up to 1.1%, with the plate's normal along (x, y, z) = (0.37, 0.61, 0.70). Along it, the static permittivity with the cell held is 9.2, and the stiffness against stretching is 49 GPa. A shear thickness vibration's k² is up to 1.9%, with the normal along (x, y, z) = (−0.64, 0.72, 0.28). Its motion is along (x, y, z) = (0.69, 0.71, −0.14), with an e of 0.11 C/m² in size and a stiffness at zero field of 6.7 GPa. The static permittivity along that normal is 9.8.", "In a film that its substrate holds in the plane, the transverse coefficient e₃₁,f, which is the charge on its faces for a stretch in the plane, is up to 0.28 C/m² in size, with the film's normal along (x, y, z) = (−0.24, 0.97, 0.09). With that normal, e₃₁,f is +0.28 C/m² for a stretch along (x, y, z) = (0.89, 0.26, −0.37), against −0.23 for one across that. Of the +0.28, −0.43 comes from the electrons with the atoms held, and +0.71 from the atoms' shifts. The harvesting figure e₃₁,f²/ε is up to 0.86 GPa, with the normal along (x, y, z) = (−0.27, 0.96, 0.10), where the film's relative permittivity is 10.6.", "In size, the largest longitudinal d is 6.2 pC/N, along (x, y, z) = (0.23, 0.80, 0.55). The largest voltage coefficient g of a plate with electrodes on its faces, which is d over the free crystal's permittivity, both along its normal, is 70.1 mV m/N, along (x, y, z) = (0.28, 0.71, 0.65). The largest shear coefficient of any cut is 17.2 pC/N in size, with the field along b, and the shear in the plane normal to the field. The hydrostatic coefficient, which is the polarisation that an equal pressure on all sides gives, is 1.9 pC/N in size. For a field along the polar axis, in whichever sense gives the larger result, the least of the three principal strain coefficients is −6.8 pC/N."]}, "run_times": {"this_property": ["r²SCAN+rVV10 finite-difference Γ-point phonons with their ground state (6 atoms, 5×5×5 k-mesh): 34 s on 16 vCPUs (AMD EPYC).", "r²SCAN DFPT permittivity and Born charges with their ground state (6 atoms, 5×5×5 k-mesh, further k-points of its own for the field's response): 9 s on 16 vCPUs (AMD EPYC).", "r²SCAN+rVV10 single point with Berry-phase polarisation, 9 runs (6 atoms, 5×5×5 k-mesh): 8 to 19 s each on 4 vCPUs, summing to 1.7 min.", "Together these used 18 vCPU-minutes."]}}